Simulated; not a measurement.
{"formula": "HoBe3As3", "space_group": "R-3", "property": "relaxed structure and formation energy", "method": {"name": "r²SCAN", "program": "our DFT code", "known_error": "On compounds of trivalent lanthanides with 4f in the core in our tests, it missed measured volumes by 1.5% and five formation enthalpies by 0.1 eV per atom on average. Its competing phases and elements may have used any of our builds. Put on one zero, their energies agreed within 0.13 meV per atom in nine of ten, but about one magnetic run in fifty ended in another state."}, "notes": ["A learned potential took the relaxation's first steps, and DFT finished it. No distortion of lower symmetry was looked for, except any that an order of spins or orbitals brings, so the crystal may be unstable against one.", "The hull is built from a list of measured and predicted phases of these elements, in the same method. Most of those were relaxed by a learned potential and then loosely by DFT, which in a few left the potential's cell as it was.", "Our list of phases has no other structure of this formula, so none was compared.", "Ho is calculated as trivalent, with its 4f electrons held in the core, so their moment and levels are left out. Its PAW file is pslibrary's, regenerated with an added f projector that was set by agreement with VASP.", "Holding 4f in the core leaves false steps in formation energy from one lanthanide to the next. The energy above the hull mostly cancels these steps. A frozen 4f shell overstates the lanthanides' contraction. In our r²SCAN tests against measured cells, insulators' volumes were typically 2% too large with Pr or Nd and 1 to 2% too small with Dy to Tm, against 0.5% too large with Y, La or Lu."], "caution": "Some of these results are doubtful; see the notes after them.", "values": {"formation_energy_eV_per_atom": -0.661, "energy_above_hull_meV_per_atom": 0, "band_gap_eV": 0.5, "gap_is_direct": false, "least_direct_gap_eV": 1.24, "density_g_per_cm3": 5.58, "volume_Å3_per_atom": 17.72, "magnetic_order_without_4f_moments": "none", "dimensions_of_bonding": 3, "is_polar": false, "nearest_neighbours_Å": {"Be–As": 2.29, "Ho–As": 2.84}, "neighbours": {"Ho": "6 As at 2.84 Å and 6 Be (3 at 3.27 and 3 at 3.31 Å) [HoAs₆ octahedron, angles 85 to 96°]", "Be": "4 As at 2.29 to 2.33 Å, 3 Be (2 at 2.74 and 1 at 2.79 Å) and 2 Ho at 3.27 and 3.31 Å [BeAs₄ tetrahedron, angles 106 to 113°]", "As": "4 Be at 2.29 to 2.33 Å and 2 Ho at 2.84 Å"}, "shortest_distances_of_other_pairs_Å": {"Ho–Ho": 3.82}, "lowest_mixture_of_other_formulas": [{"formula": "Be3As2", "space_group": "P-42_1m", "share_of_atoms": 0.714, "formation_energy_eV_per_atom": -0.183, "structure_is_from": "our own calculations"}, {"formula": "HoAs", "space_group": "Fm-3m", "share_of_atoms": 0.286, "formation_energy_eV_per_atom": -1.811, "structure_is_from": "the Materials Project"}], "energy_above_that_mixture_meV_per_atom": -13}, "structure": {"cell": {"a": 6.609, "c": 19.672}, "sites": [["Ho", "6c", 0, 0, 0.1663], ["Be", "18f", 0.0007, 0.3302, 0.9579], ["As", "18f", 0.001, 0.3294, 0.4096]], "relaxed_in": "r²SCAN", "before_relaxation": {"source": "a calculated one from the Alexandria database", "space_group": "R-3", "cell": {"a": 6.635, "c": 19.738}, "sites": [["Ho", "6c", 0, 0, 0.1663], ["Be", "18f", 0.0027, 0.3303, 0.9577], ["As", "18f", 0.0009, 0.327, 0.4097]]}}, "notes_on_the_results": {"notes": ["With a gap as narrow as this crystal's, r²SCAN can put the wrong valley lowest, as it does in Ge.", "Through its 6 As, Ho shares edges with 3 Ho and 6 Be, and corners with 12 Be. Through its 4 As, Be shares edges with 2 Ho and 3 Be, and corners with 4 Ho and 6 Be (Be–As–Be 110 to 114°).", "The formation energy is relative to hcp Ho (taken without spin, though weak 5d moments would lower that metal by about 20 meV per atom in r²SCAN with 4f frozen), hcp Be and black As (not its usual form).", "The relaxed crystal is itself among the listed phases, one from Alexandria.", "No moments survive from a start with parallel spins.", "The band gap is indirect, from Γ to the zone-boundary point k = (0.5, 0, 0.5). The least direct gap lies at Γ. Here k is in the reciprocal axes of the conventional cell.", "In r²SCAN, a gap as narrow as this crystal's is often half the real one, or less."]}, "run_times": {"relaxation_and_ground_state": ["The learned potential PET-OMat, first guess at the structure, which DFT may not use (14 atoms): 7 s on 4 vCPUs (Intel Xeon).", "Our DFT code, r²SCAN single point, 3 runs (14 atoms): from 15 s (50 k-points, spin-polarised) to 34 s (200 k-points) on 4 vCPUs (Intel Xeon), summing to 80 s.", "Our DFT code, r²SCAN relaxation (14 atoms, 98 k-points, 5 steps): 9 s on 16 vCPUs (Intel Xeon).", "Our DFT code, r²SCAN single point with band energies (14 atoms, 100 k-points, bands at 91 k-points): 11 s on 16 vCPUs (Intel Xeon).", "Our DFT code, r²SCAN single point with band energies (14 atoms, 100 k-points, bands at 25 k-points): 24 s on 4 vCPUs (Intel Xeon).", "Together these used 13 vCPU-minutes."]}}